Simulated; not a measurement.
{"formula": "HfZr2Se6", "space_group": "P-31m", "property": "band gap", "method": {"name": "HSE06, without phonons or spin–orbit coupling, but for the values that name the coupling", "program": "dft", "known_error": "In our tests on 150 semiconductors to which it gave 1 to 4 eV, HSE06 missed the measured gap by 0.3 eV on average, and was up to about 1 eV too narrow in ionic ones."}, "notes": ["HSE06's band edges were sought on its k-mesh, at points where the ground state's bands lie at or near their edges, and where its own levels pointed to a narrower gap. So a place that symmetry doesn't fix is usually taken from those bands, and is only rough.", "The change that spin–orbit coupling makes to the gap is from HSE06 made self-consistent with it.", "In our tests on 16 gaps under 4 eV, HSE06 with the coupling was 0.2 eV narrower than measured on average, and it can be 1 eV narrower in an ionic crystal.", "Coordinates of k are in the reciprocal axes of the conventional cell."], "values": {"band_gap_eV": 1.03, "gap_type": "indirect", "valence_top_at": "near k = (0.08, 0, 0)", "conduction_bottom_at": "L", "least_direct_gap_eV": 1.87, "least_direct_gap_at": "near k = (0.54, −0.17, 0.22)", "band_gap_with_spin_orbit_eV": 0.86, "least_direct_gap_with_spin_orbit_eV": 1.74}, "structure": {"cell": {"a": 6.54, "c": 6.192}, "sites": [["Hf", "1a", 0, 0, 0], ["Zr", "2c", "1/3", "2/3", 0], ["Se", "6k", 0.3306, 0, 0.2528]], "relaxed_in": "r²SCAN+rVV10", "starting_structure": "a calculated one from the Alexandria database"}, "ground_state": {"method": "r²SCAN+rVV10", "program": "dft", "energy_above_hull_meV_per_atom": 0, "band_gap_eV": 0.65, "band_gap_with_spin_orbit_eV": 0.51, "magnetic_order": "none"}, "run_times": {"this_property": ["HSE06 single point with band energies, 2 runs (9 atoms): 17 s (3×3×3 k-mesh, bands at 3 k-points) and 39 s (80 k-points, bands at 5 k-points) on 16 vCPUs (AMD EPYC).", "HSE06+SOC single point with band energies (9 atoms, 3×3×3 k-mesh, bands at 3 k-points): 2.6 min on 16 vCPUs (AMD EPYC).", "Together these used 57 vCPU-minutes."]}}